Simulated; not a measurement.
{"step": "CH3Br* → CH3* + Br*", "face": "Mo(111)", "about": "Part of a network of reactions for the thermal atomic layer deposition of Mo on itself. The slab was cut from the crystal at rev-vdW-DF2's lattice (a = 3.149 Å), and is 9.7 Å thick, with its lowest 50% of atoms held. In rev-vdW-DF2 its surface energy is 8% above that of the lowest face that was tried, (110). In rev-vdW-DF2's tests of this slab with Cl, CO and an adatom, a finer k-mesh than the energies' moved an energy of adsorption by up to 0.03 eV (1.5%), a wider cell (where the site was the same) by 0.010 eV (0.6%), and more held layers by 0.06 eV (3.7%), where the percentages are of those energies' mean size.", "method": "Plane-wave PAW DFT in our DFT code. rev-vdW-DF2 made the structures and vibrations, from starts that learned potentials proposed, and r²SCAN+rVV10, optB88-vdW and RPBE are single points on those structures. optB88-vdW is close kin to rev-vdW-DF2, so their agreement shows little, and RPBE has no dispersion, so it binds large fragments too weakly. A star marks what is adsorbed. Each fragment is alone in its cell on a clean face, where a film that grows is crowded and rough. Energies are electronic, with no zero-point energy unless they say so. The slab is Mo84, with its lowest 42 atoms held, in a cell of 1.20 nm² by 27.5 Å, with a dipole correction. Its k-mesh is 2×2 shifted for structures and 3×3 shifted for energies, which are extrapolated from a Gaussian smearing of 0.2 eV. Each energy had a search for lower electronic states. rev-vdW-DF2's also tested for a magnet, and the other methods have spin only where it found one. Wavenumbers are with the slab held still, so by the reduced mass the stretch of a bond to one of its atoms is too low, by up to about half where that atom is much the lighter. Reactants and products are each at their lowest found, and apart, from runs that aren't among those timed here. Free molecules and solids were relaxed in rev-vdW-DF2 too, in cells and meshes of their own, and each method has one cutoff for them and the slab. Atoms count as bonded within 1.22 times the sum of their covalent radii plus 0.1 Å, and hollows of different stacking aren't told apart.", "search": "The learned potential PET-MAD began 18 scans and 40 guesses with the bonds half made, and refined the lowest, which it also tried at 24 other places. Another learned potential climbed from 32 copies of the lowest tops. DFT tried 3 of the lowest paths, and a lower one may exist. Moves between sites and conformers are taken to be faster than the step. One calculator jumped between all these structures, which is the likely cause of any warning on its trajectory's energy.", "known_errors": ["Against 15 barriers of small molecules on Ru, Rh, Ir and NiAl, derived from measurements (three are those of functionals that match molecular beams, one of them RPBE), the mean absolute error was 0.41 eV (46% of the mean size) in rev-vdW-DF2, 0.50 (55%) in r²SCAN+rVV10, 0.35 (39%) in optB88-vdW and 0.16 (18%) in RPBE. On average rev-vdW-DF2 put the 7 from the gas 0.56 eV (77%) too low, the 5 splittings on the surface 0.29 eV (31%) too low and the 3 recombinations 0.28 eV (22%) too high. In rev-vdW-DF2, 29 differences between them of over 0.2 eV (0.87 on average) were 58% off, and 86% had the right sign. So rev-vdW-DF2 missed our pass mark (0.2 eV and 25%, with differences under 50% off and 85% right in sign). RPBE met it. Trends between faces are barely tested. No measured case had a halogen, a precursor or a large ligand, or was on Mo or a silicide.", "A random 162 steps were searched again on PET-MAD alone, about three times as hard and from another seed. In rev-vdW-DF2 its top was over 0.1 eV lower (about 14% of a typical barrier) in 24, and that much higher in 11. Only 10 of the lower ones were converged saddles that lead to the products, and those were at most 0.5 eV lower.", "As a test of the program alone, VASP made r²SCAN+rVV10 single points on the same structures for 1099 steps of smaller fragments without spin. Its barriers differed from our DFT code's by a mean 0.004 eV (0.6% of their mean size), and by at most 0.03."], "outcome": "The top is a saddle that was converged on DFT's forces, with a negative curvature along its mode. DFT relaxations from its two sides gave the structures before and after it. Those could stop at 0.05 eV/Å, so either may be a shelf and no true minimum.", "top_above_the_reactants_eV": {"rev-vdW-DF2": 0.1, "r²SCAN+rVV10": 0.09, "optB88-vdW": 0.09, "RPBE": 0.21, "range": "0.12 eV, 98% of their mean size (0.01 eV without RPBE)"}, "top_above_the_free_molecule_eV": {"rev-vdW-DF2": -0.64, "r²SCAN+rVV10": -0.79, "optB88-vdW": -0.65, "RPBE": 0.15, "range": "0.94 eV, 169% of their mean size (0.15 eV without RPBE)", "signs": "differ, but only by RPBE's"}, "reaction_energy_eV": {"rev-vdW-DF2": -2.38, "r²SCAN+rVV10": -2.66, "optB88-vdW": -2.4, "RPBE": -2.24, "range": "0.42 eV, 17% of their mean size (0.28 eV without RPBE)", "signs": "agree"}, "rates": {"about": "By transition-state theory, at kT/h over the highest in free energy of the top and the two sides, with no tunnelling, diffusion or count of equivalent paths. Where two fragments meet, a constant is per site, and is to be multiplied by both coverages. The adsorbate's atoms vibrate harmonically on a rigid slab, with imaginary modes and those under 50 cm⁻¹ raised to that, which understates the entropy of what is loosely bound.", "°C": [200, 300, 400], "forward": {"rev-vdW-DF2_zero_point_change_to_the_top_eV": -0.05, "rev-vdW-DF2_prefactor_over_the_top_at_300_°C_per_s": "1.9e+12", "log10_rate_constant_per_s": {"rev-vdW-DF2": [11.6, 11.8, 11.9], "r²SCAN+rVV10": [11.8, 11.9, 12.0], "optB88-vdW": [11.7, 11.9, 11.9], "RPBE": [10.5, 10.8, 11.1], "range": [1.3, 1.1, 0.9], "range_without_RPBE": [0.2, 0.1, 0.1]}}, "backward": {"rev-vdW-DF2_zero_point_change_to_the_top_eV": 0.02, "rev-vdW-DF2_prefactor_over_the_top_at_300_°C_per_s": "1.5e+13", "log10_rate_constant_per_s": {"rev-vdW-DF2": [-13.5, -8.8, -5.5], "r²SCAN+rVV10": [-16.4, -11.2, -7.5], "optB88-vdW": [-13.6, -8.9, -5.6], "RPBE": [-13.1, -8.5, -5.2], "range": [3.3, 2.7, 2.3], "range_without_RPBE": [2.9, 2.4, 2.0]}}, "from_the_gas": {"about": "Of an ideal gas that is trapped at every collision, and then either leaves or takes this step, on 15 sites a nm².", "collisions_per_site_and_s_at_10_Pa": [8300.0, 7500.0, 6900.0], "log10_chance_per_collision": {"rev-vdW-DF2": [0.0, 0.0, 0.0], "r²SCAN+rVV10": [0.0, 0.0, 0.0], "optB88-vdW": [0.0, 0.0, 0.0], "RPBE": [-4.1, -3.7, -3.4], "range": [4.1, 3.7, 3.4], "range_without_RPBE": [0.0, 0.0, 0.0]}}}, "in_rev-vdW-DF2": {"apart": {"CH3Br*": "Br to 3 Mo", "Br*": "Br to 3 Mo", "CH3*": "C to 3 Mo"}, "along_the_path": {"before": {"eV_against_the_top_on_the_structures_mesh": -0.09, "parting_C1–Br5_Å": 2.1, "bonded": "Br to 3 Mo"}, "top": {"eV_against_the_top_on_the_structures_mesh": 0.0, "parting_C1–Br5_Å": 2.23, "bonded": "Br to 3 Mo"}, "after": {"eV_against_the_top_on_the_structures_mesh": -2.2, "parting_C1–Br5_Å": 3.79, "bonded": "C to 1 Mo; Br to 3 Mo"}}, "at_the_top": {"bonds_to_the_slab_Å": {"Br5–Mo(s)": [2.67, 2.88, 2.9]}, "own_bonds_Å": {"C1–H2": 1.1, "C1–H3": 1.09, "C1–H4": 1.1, "C1–Br5": 2.23}, "bader_charge_e": -0.3, "bader_charges_e": {"C1": -0.13, "H2": 0.04, "H3": 0.06, "H4": 0.04, "Br5": -0.3}, "work_function_eV": {"clean": 4.27, "with_it": 3.86}, "d_band_centre_of_the_bonded_atoms_when_clean_eV": -0.13, "largest_move_of_a_slab_atom_Å": 0.1, "wavenumbers_cm-1": "151i 41 55 91 114 168 198 625 739 1012 1375 1382 2904 3044 3092", "structure_Å": "C1 0.00 0.00 2.65; H2 1.00 -0.05 2.21; H3 0.00 0.06 3.74; H4 -0.76 -0.67 2.24; Br5 -0.70 1.94 1.79; Mo(s) -0.38 1.07 -0.72; Mo(s) -2.96 1.59 0.03; Mo(s) 1.30 3.07 0.02"}}, "notes": ["No barrier was sought between the gas and its adsorbed state."], "run_times": ["a search for a fragment's poses with the learned potential PET-MAD (89 atoms): 181 s on 16 vCPUs (AMD EPYC).", "a search for a step's saddles with the learned potential PET-MAD (89 atoms): 2,388 s on 16 vCPUs (Intel Xeon).", "rev-vdW-DF2 search for a saddle and its ends in our DFT code, with the learned potential PET-MAD choosing the steps, 2 runs (89 atoms): 621 to 3,054 s each on 16 vCPUs (AMD EPYC, Intel Xeon).", "rev-vdW-DF2 relaxation of a slab in our DFT code (84 atoms): 71 s on 16 vCPUs (Intel Xeon).", "rev-vdW-DF2 single point on a slab in our DFT code, with a search for lower electronic states, 3 runs (84 to 89 atoms): 73 to 1,521 s each on 16 vCPUs (AMD EPYC, Intel Xeon).", "r²SCAN+rVV10 single point on a slab in our DFT code, with a search for lower electronic states, 2 runs (84 to 89 atoms): 220 to 1,017 s each on 16 vCPUs (AMD EPYC, Intel Xeon).", "optB88-vdW single point on a slab in our DFT code, with a search for lower electronic states, 2 runs (84 to 89 atoms): 70 to 120 s each on 16 vCPUs (AMD EPYC).", "RPBE single point on a slab in our DFT code, with a search for lower electronic states, 2 runs (84 to 89 atoms): 80 to 244 s each on 16 vCPUs (AMD EPYC, Intel Xeon).", "searches for saddles and their ends with a learned potential, and not DFT (89 atoms): 34 s on one shared H100.", "rev-vdW-DF2 force constants of an adsorbate by finite differences in our DFT code (89 atoms): 597 s on 16 vCPUs (AMD EPYC)."]}